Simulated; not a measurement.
{"formula": "CaZnF4", "space_group": "Cmc2_1", "property": "refractive index and optical absorption", "method": {"name": "r²SCAN by independent particles, moved to HSE06's gap, without excitons, local fields, phonons or spin–orbit coupling", "program": "dft", "known_error": "In our tests on 54 crystals with direct gaps over 1.2 eV, it missed the refractive index measured below the gap by 3% on average, while Abbe numbers were about a quarter too high, and absorption near the edge was often only half the measured."}, "notes": ["The onsets rest on HSE06's gap, which is too narrow in such halides, and leave out excitons, which lower a real edge and so take back part of that error. In our tests on five, that gap lay from 1.5 eV under the measured edge of absorption to 0.3 above it.", "The remaining notes are on the crystal's structure and ground state.", "The gap of a halide in r²SCAN is typically 25 to 35% too narrow, by our tests."], "structure": {"cell": {"a": 3.881, "b": 14.765, "c": 5.358}, "sites": [["Ca", "4a", 0, 0.1755, 0], ["Zn", "4a", 0, 0.4172, 0.0588], ["F", "4a", 0, 0.0991, 0.6038], ["F", "4a", 0, 0.2931, 0.2745], ["F", "4a", 0, 0.3305, 0.771], ["F", "4a", 0, 0.4602, 0.4254]], "relaxed_in": "r²SCAN", "starting_structure": "a calculated one from the Alexandria database"}, "values": {"refractive_index_at_long_wavelengths": 1.47, "electronic_permittivity": 2.16, "refractive_index_at_589_nm": 1.48, "refractive_index_at_589_nm_by_polarisation": {"along a": 1.49, "along b": 1.47, "along c": 1.48}, "birefringence_at_long_wavelengths": 0.014, "birefringence_at_589_nm": 0.015, "abbe_number": 94, "onset_of_direct_absorption_at_1_per_μm_eV": 7.94, "onset_above_band_gap_eV": 1.06, "onset_of_direct_absorption_at_10_per_μm_eV": 8.55, "direct_absorption_at_589_nm_per_μm": 0, "efficiency_of_an_ideal_solar_cell_0.5_μm_thick_by_direct_absorption_percent": 0.0}, "measured": ["Measured on CaZnF4 (I41/a): refractive index 1.465 (at 589 nm, middle principal value).", "Measured on CaZnF4 (I41/a): refractive index 1.465 (at 589 nm, in the basal plane).", "Measured on CaZnF4 (I41/a): refractive index 1.455 (at 589 nm, along c).", "Measured on CaZnF4 (I41/a): refractive index 1.455 (at 589 nm, least principal value)."], "ground_state": {"method": "r²SCAN", "program": "dft", "energy_above_hull_meV_per_atom": 64, "magnetic_order": "none"}, "notes_on_the_results": {"notes": ["Every transition is moved up by 1.73 eV, which makes the least direct gap 7.18 eV, as in HSE06. The band gap in HSE06 is 6.88 eV, and without phonons nothing is absorbed between the two.", "The transition across r²SCAN's least direct gap, at Γ, is weak: its Kane energy 2|p|²/m is 0.08 eV, as a mean over polarisations (0.00 along a, 0.00 along b and 0.24 along c). The first transition at that point whose mean Kane energy is 1 eV or more lies 1.01 eV higher.", "Direct absorption that is under 1 per μm, but can still matter in a thick piece, begins at the least direct gap of 7.18 eV.", "Some polarisation reaches 1 per μm at 7.76 eV, and at 8.19 eV all of them do, a spread of 0.43 eV. By axis, it is first reached at 8.19 eV along a, 7.76 eV along b and 7.77 eV along c.", "Up to 14 eV, the mean ε₂, smoothed by 0.1 eV, has peaks of 2.0 at 12.0 eV and 2.3 at 13.2 eV.", "The remaining notes are on the crystal's structure and ground state.", "Another structure of this formula, a measured one (COD 1529060) in space group I4_1/a, lies 52 meV per atom below the crystal."]}, "run_times": {"this_property": ["HSE06 single point with band energies (12 atoms, 36 k-points, bands at 2 k-points): 36 s on 16 vCPUs (Intel Xeon).", "r²SCAN single point with independent-particle optics (12 atoms, 144 k-points, 95 bands, k·p interpolation between the k-points): 71 s on 4 vCPUs (Intel Xeon).", "r²SCAN single point with independent-particle optics (12 atoms, 144 k-points, 1 k-point for the optics, 33 empty bands): 36 s on 4 vCPUs (Intel Xeon).", "Together these used 17 vCPU-minutes."]}}